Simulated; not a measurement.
{"material": "amorphous Si₅₂Al₃₄La₁₄ oxynitride with 10% N", "family": "silicate glasses and oxynitrides", "design": {"base": "Si", "second": "La", "second_percent": 14, "third": "Al", "third_percent": 34, "fourth": null, "fourth_percent": 0, "nitrogen": 10}, "nominal_atomic_percent": {"Al": 12.7, "La": 5.23, "N": 6.26, "O": 56.37, "Si": 19.43}, "method": "One cell of this glass, which learned potentials quenched from the melt and DFT then relaxed. One cell's values scatter about the glass's. Springs kept the hot anions from pairing. So fast a quench leaves more disorder than a real glass has, and the composition may really crystallise or unmix. VASP then calculated the cells in r²SCAN+rVV10 at one k-point, without spin. A cell counts as relaxed if no force is over 0.15 eV/Å. A learned potential proposes how the ions follow a strain or a field, and directions in which it slides are pinned. That can leave one cell's modulus a fifth too high. The moduli are Voigt's averages, an upper bound. Neighbours are counted within 1.32 times the cation's usual distance to its three nearest anions, and their means are over the cations. The mean bond length averages each kind of bond's median. The formation energy is from the elements' crystals and molecules, whose runs had their own cutoff and k-meshes, with no correction. The electrons' responses are plain r²SCAN's. The spectrum is of independent electrons on a finer mesh, with the empty bands raised by HSE06's shift. Tauc's line is fitted where α is 30,000 to 200,000 per cm, and no gap is given where it ends well below the cells' lowest transitions. The index is at 633 nm, from ε∞ in a finite field, with that spectrum's dispersion.", "check_against_measurements": {"summary": "Against measurements on dense films and bulk glasses of oxides and oxynitrides, this method's mean error, and its root-mean-square error in a change, were: density 1% low and 5% (45 cases); Young's modulus 18% low and 21% (29 cases); index 1% high and 3% (34 cases); dielectric constant κ 3% low and 37% (76 cases); Tauc gap 13% low and 23% (31 cases, and 1 with no value). Over amorphous materials of all sorts, they were 1% high and 2% for 50 bond lengths, and 1% high and 13% for 53 coordination numbers. No formation energy or thermal conductivity was compared.", "properties": {"density": {"bar": "met", "least_change_taken_as_resolved": "12%"}, "Young's modulus": {"bar": "missed, with an error in a change of 21% (23% among films), against a bar of 11% and 64% for predicting no change", "least_change_taken_as_resolved": "26%"}, "refractive index": {"bar": "missed, with an error in a change of 4.1% among films, against a bar of 3.5% and 19% for predicting no change", "least_change_taken_as_resolved": "7%"}, "dielectric constant κ": {"bar": "missed, with an error in a change of 37% (45% among films), against a bar of 15% and 90% for predicting no change", "least_change_taken_as_resolved": "57%"}, "Tauc gap": {"bar": "missed, with an error in a change of 23%, against a bar of 9% and 39% for predicting no change", "least_change_taken_as_resolved": "26%"}, "mean bond length": {"bar": "missed, with an error in a change of 2.7% among films, against a bar of 2% and 22% for predicting no change", "least_change_taken_as_resolved": "4%"}, "mean coordination number": {"bar": "missed, with an error in a change of 13% (15% among films), against a bar of 10% and 69% for predicting no change", "least_change_taken_as_resolved": "17%"}}}, "atoms_in_the_cell": {"Al": 13, "La": 5, "N": 6, "O": 56, "Si": 19}, "density_g_per_cm3": 3.234, "youngs_modulus_gpa": 91.522, "mean_coordination": 4.486, "mean_bond_length_angstrom": 1.885, "formation_energy_ev_per_atom": -2.955, "bulk_modulus_gpa": 68.676, "shear_modulus_gpa": 35.81, "failures": [], "structure_from_the_learned_potential": {"cubic_cell_side_angstrom": 10.959, "positions_angstrom": {"Al": [[2.673, 0.718, 3.599], [1.619, 10.145, 6.277], [9.178, 0.676, 9.074], [5.71, 3.988, 1.055], [9.046, 8.561, 9.528], [6.469, 1.145, 7.589], [4.623, 6.313, 7.181], [2.246, 0.356, 0.898], [10.289, 8.339, 6.393], [0.812, 9.714, 9.37], [8.277, 4.258, 0.569], [7.589, 1.395, 0.942], [8.807, 5.537, 4.792]], "La": [[1.881, 1.863, 8.325], [5.548, 8.937, 4.971], [5.465, 5.076, 4.414], [3.275, 7.903, 10.702], [0.312, 2.472, 4.155]], "N": [[1.896, 3.715, 1.499], [5.194, 5.323, 8.593], [5.595, 7.212, 10.441], [6.144, 10.273, 2.98], [9.278, 1.74, 5.431], [4.684, 3.371, 10.554]], "O": [[6.217, 5.487, 2.025], [9.794, 7.685, 10.797], [8.807, 5.782, 1.406], [1.36, 0.867, 2.317], [0.431, 5.748, 0.387], [5.671, 10.899, 6.575], [7.834, 4.052, 4.635], [0.963, 3.717, 9.861], [10.022, 7.442, 4.951], [10.103, 10.056, 6.284], [3.251, 1.117, 10.518], [6.95, 4.838, 10.585], [8.746, 5.649, 6.498], [10.266, 2.095, 8.771], [5.577, 1.242, 9.071], [3.174, 5.115, 3.43], [9.64, 7.636, 7.94], [3.632, 5.209, 6.138], [3.572, 1.511, 6.956], [1.429, 0.354, 4.962], [7.279, 7.95, 1.502], [2.906, 5.375, 10.371], [5.229, 9.457, 0.566], [1.367, 3.455, 6.311], [1.115, 8.381, 6.536], [8.347, 0.692, 2.345], [7.262, 3.089, 1.355], [3.36, 9.816, 6.308], [1.389, 5.91, 7.333], [4.147, 0.375, 4.509], [8.19, 0.358, 7.56], [1.309, 10.641, 7.964], [1.65, 10.013, 10.851], [10.602, 7.327, 2.38], [4.667, 3.451, 2.373], [3.59, 10.842, 2.019], [5.806, 6.837, 6.045], [3.016, 3.963, 8.254], [7.938, 10.413, 4.9], [6.89, 2.591, 6.679], [10.397, 5.183, 3.999], [1.307, 8.027, 9.086], [3.455, 7.469, 7.829], [9.644, 3.469, 0.019], [2.689, 7.189, 1.722], [6.833, 1.728, 4.222], [1.57, 6.983, 4.116], [10.022, 10.048, 9.323], [7.705, 6.526, 8.839], [4.271, 7.346, 3.851], [7.708, 6.561, 3.783], [5.688, 1.019, 0.77], [2.693, 2.552, 3.794], [9.78, 4.866, 8.759], [7.516, 9.133, 10.074], [8.185, 1.102, 10.356]], "Si": [[6.479, 8.451, 0.133], [10.323, 3.535, 9.547], [0.013, 6.717, 3.845], [3.072, 3.645, 2.638], [7.76, 2.559, 5.301], [10.235, 6.683, 0.959], [2.308, 4.611, 6.869], [7.441, 6.522, 2.197], [2.925, 6.729, 3.222], [5.175, 10.638, 1.717], [4.788, 1.689, 10.384], [6.351, 6.0, 9.603], [8.992, 6.049, 7.98], [4.026, 4.472, 9.454], [4.136, 0.3, 6.116], [1.86, 7.426, 7.678], [1.595, 4.61, 0.183], [8.941, 0.197, 6.014], [7.348, 0.319, 3.565]]}}, "structure_relaxed_by_dft": {"cubic_cell_side_angstrom": 10.952, "positions_angstrom": {"Al": [[2.67, 0.721, 3.602], [1.613, 10.136, 6.276], [9.167, 0.676, 9.069], [5.713, 3.99, 1.058], [9.038, 8.562, 9.522], [6.463, 1.131, 7.597], [4.63, 6.309, 7.177], [2.232, 0.362, 0.905], [10.282, 8.339, 6.39], [0.805, 9.707, 9.374], [8.275, 4.255, 0.57], [7.576, 1.396, 0.94], [8.795, 5.542, 4.791]], "La": [[1.867, 1.86, 8.29], [5.559, 8.921, 4.98], [5.449, 5.073, 4.397], [3.278, 7.9, 10.675], [0.321, 2.478, 4.164]], "N": [[1.909, 3.688, 1.48], [5.195, 5.311, 8.585], [5.586, 7.209, 10.427], [6.138, 10.254, 2.985], [9.274, 1.75, 5.435], [4.696, 3.363, 10.547]], "O": [[6.201, 5.497, 2.02], [9.793, 7.676, 10.776], [8.798, 5.784, 1.404], [1.351, 0.869, 2.331], [0.437, 5.739, 0.398], [5.673, 10.883, 6.576], [7.814, 4.059, 4.642], [0.97, 3.712, 9.845], [10.005, 7.433, 4.955], [10.114, 10.058, 6.274], [3.237, 1.121, 10.52], [6.945, 4.841, 10.591], [8.764, 5.629, 6.498], [10.256, 2.09, 8.767], [5.559, 1.207, 9.074], [3.162, 5.115, 3.42], [9.63, 7.644, 7.933], [3.635, 5.208, 6.135], [3.58, 1.521, 6.943], [1.436, 0.363, 4.974], [7.268, 7.956, 1.493], [2.908, 5.369, 10.356], [5.215, 9.454, 0.566], [1.366, 3.453, 6.302], [1.117, 8.372, 6.525], [8.334, 0.683, 2.334], [7.263, 3.088, 1.363], [3.357, 9.809, 6.309], [1.39, 5.902, 7.336], [4.146, 0.372, 4.504], [8.189, 0.35, 7.557], [1.321, 10.622, 7.969], [1.642, 10.012, 10.85], [10.591, 7.339, 2.378], [4.674, 3.455, 2.379], [3.583, 10.85, 2.022], [5.819, 6.824, 6.041], [3.019, 3.948, 8.245], [7.943, 10.406, 4.896], [6.883, 2.577, 6.688], [10.384, 5.182, 3.985], [1.301, 8.023, 9.078], [3.458, 7.462, 7.821], [9.65, 3.47, 0.03], [2.691, 7.185, 1.708], [6.836, 1.725, 4.221], [1.568, 6.989, 4.115], [10.012, 10.051, 9.323], [7.701, 6.523, 8.83], [4.269, 7.343, 3.853], [7.698, 6.564, 3.778], [5.682, 1.019, 0.78], [2.702, 2.553, 3.797], [9.78, 4.871, 8.769], [7.503, 9.135, 10.056], [8.168, 1.122, 10.341]], "Si": [[6.467, 8.45, 0.123], [10.321, 3.535, 9.543], [0.008, 6.723, 3.841], [3.072, 3.64, 2.631], [7.753, 2.562, 5.306], [10.232, 6.684, 0.958], [2.311, 4.606, 6.867], [7.434, 6.528, 2.189], [2.921, 6.73, 3.214], [5.168, 10.631, 1.724], [4.778, 1.681, 10.383], [6.347, 5.992, 9.594], [8.991, 6.049, 7.978], [4.031, 4.457, 9.446], [4.139, 0.298, 6.111], [1.859, 7.422, 7.67], [1.601, 4.604, 0.177], [8.942, 0.201, 6.012], [7.34, 0.31, 3.562]]}}, "run_times": ["melt and quench on the learned potential PET-MAD-S 1.6 (with VASP's single points, to correct its pressure), 6 runs (99 atoms): 4,453 to 6,354 s each on 4 vCPUs (Intel Xeon).", "r²SCAN+rVV10 relaxation in VASP, 6 runs (99 atoms): 245 to 459 s each on 16 vCPUs (AMD EPYC, Intel Xeon).", "r²SCAN response to a field in VASP, 4 runs (99 atoms): 1,631 to 2,828 s each on 16 vCPUs (AMD EPYC, Intel Xeon).", "a step, with no result: 2,841 s on 16 vCPUs (AMD EPYC).", "r²SCAN+rVV10 force constants in VASP, 4 runs (99 atoms): 512 to 738 s each on 16 vCPUs (AMD EPYC, Intel Xeon).", "r²SCAN+rVV10 elastic constants in VASP, 6 runs (99 atoms): 808 to 1,392 s each on 16 vCPUs (AMD EPYC, Intel Xeon).", "HSE06 levels in VASP, 4 runs (99 atoms): 186 to 366 s each on 16 vCPUs (AMD EPYC, Intel Xeon).", "r²SCAN optical spectrum in VASP, 4 runs (99 atoms): 932 to 1,461 s each on 16 vCPUs (AMD EPYC)."]}